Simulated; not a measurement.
{"formula": "Ba4Ti3O10", "space_group": "Fmm2", "property": "point defect", "of": {"defect": "F on O's site", "site": ["O", "8c", 0, 0.2036, 0.5152]}, "method": {"name": "r²SCAN supercell at one k-point, searched from several starting structures in PBEsol, relaxed in VASP, given its energies by single points in our DFT code, corrected for its size, and set against HSE06's band edges", "program": "VASP 6.6.1 for the supercells' structures, with our DFT code for their energies, our DFT code for the band edges and the permittivity, and pydefect 0.10.1 for the correction", "known_error": "Twenty donors' levels were 0.15 eV from measured ones on average, but the seven deeper than 0.1 eV were 0.4 off and the worst 1.4; formation energies were 0.5 eV off for Schottky and Frenkel pairs, nearly all in halides, and a like calculation of neutral oxygen vacancies was 0.8 eV off. All those tests but the oxygen vacancies' had VASP's energies for the supercells, and not our DFT code's. The cells weren't relaxed again in our DFT code, which would usually change the energies only slightly. A capture's relaxation and emission peak are more sensitive to that."}, "notes": ["Only the nearest neighbours are listed, so longer bonds may be left out. In such a compound of Ti, HSE06's gap may be too wide as well as too narrow, and the levels' depths err with it. The edges' error also passes into the formation energies of charged states, and of those with a shallow or localised carrier.", "The remaining notes are on the crystal's structure and ground state.", "The gap in r²SCAN is typically 20 to 30% too narrow, by our tests."], "caution": "Some of these results are doubtful; see the notes after them.", "structure": {"cell": {"a": 5.701, "b": 29.168, "c": 5.722}, "sites": [["Ba", "8c", 0, 0.0677, 0], ["Ba", "8c", 0, 0.2016, 0.0016], ["Ti", "4a", 0, 0, 0.4855], ["Ti", "8c", 0, 0.1374, 0.4879], ["O", "8c", 0, 0.068, 0.5158], ["O", "8c", 0, 0.2036, 0.5152], ["O", "8d", 0.244, 0, 0.2691], ["O", "16e", 0.2446, 0.1369, 0.2669]], "relaxed_in": "r²SCAN", "starting_structure": "a calculated one from the Materials Project"}, "values": {"host_band_gap_eV": 3.84, "stable_charges": [1, 0], "further_charges_may_be_stable": true, "transition_levels": [{"charges": "+1/0", "above_valence_band_eV": 3.46, "below_conduction_band_eV": 0.38}], "formation_energy_with_fermi_level_at_valence_band_top_eV": {"+1": -3.56, "0": -0.1}, "formation_energy_with_fermi_level_in_mid_gap_eV": -1.64, "growth_for_these_energies": {"favours_the_defect": "most", "chemical_potentials_from_elements_at_0_K_eV": {"F": -6.0, "O": -5.41}, "in_equilibrium_with": ["solid Ba₂TiO₄ from the Materials Project", "solid BaTiO₃ from the Materials Project", "solid BaF₂ from the Materials Project", "solid Ti₂O from the Materials Project"]}, "unpaired_electrons": {"+1": 0, "0": 1}, "capture_of_a_carrier": {"charge_before": 0, "captures": "hole", "zero_phonon_line_eV": 3.46, "relaxation_energy_eV": 0.45, "mean_phonon_energy_meV": 56, "huang_rhys_factor": null, "classical_barrier_to_nonradiative_capture_eV": null, "emission_peak_if_radiative_eV": 3.01, "emission_width_at_300_K_eV": 0.42}}, "ground_state": {"method": "r²SCAN", "program": "our DFT code", "energy_above_hull_meV_per_atom": 3, "magnetic_order": "none"}, "notes_on_the_results": {"notes": ["Charges from +1 to −1 were calculated, in a supercell of 85 atoms whose images lie 9.0 Å apart. There, at one mean-value k-point, away from Γ, VASP relaxed eleven defect structures with PBEsol, and then, with r²SCAN, the best at each charge that the defect held. A relaxation stops, often at its first step in the second functional, once it is predicted to gain under 4 meV more in the first or 8 meV in the second, and that gain is counted. One that runs out of steps may have up to 50 meV left. The size correction (after Kumagai and Oba) uses a static permittivity of 29 to 44 by axis. Of three sites it is on the one that is lowest at a charge of +1, by 0.05 and 0.12 eV in PBEsol. Its other charges were started only there, and on another site its levels may differ. Of the four sites that O has, only three were calculated.", "Aligned by the mean electrostatic potential, HSE06's valence-band top lies 0.72 eV below r²SCAN's, and its conduction-band bottom 0.43 eV above r²SCAN's, whose gap is 2.69 eV with the supercell's settings. Unless it is said below, a deep level stays put while those edges move, so its depth changes by that edge's shift.", "The formation energies and levels are from single points in our DFT code with r²SCAN, at the same k-point, on the structures that VASP relaxed: the perfect cell's and the defect's at charges of +1 and 0, and also as the trapped electron distorts it. The elements' energies are our DFT code's too, as the chemical potentials are. The structures, the spins, the orbitals that decide which states count and the relaxation that follows a capture are VASP's. So are r²SCAN's own gap and band edges above, and the energy by which the perfect crystal traps a carrier, which therefore compares only roughly with the energies here.", "At a charge of +1, it has 1 Ti at 2.33 Å and 5 Ba at 2.64 to 2.94 Å, where O had 1 Ti at 1.94 Å and 5 Ba at 2.77 to 2.94 Å. At a charge of 0, with one unpaired electron and 87% of the atoms' spin on five Ti, it has 1 Ti at 2.34 Å and 5 Ba at 2.63 to 2.89 Å, where O had 1 Ti at 1.94 Å and 5 Ba at 2.77 to 2.94 Å.", "These energies put the crystal 3 meV per atom above its competing phases of other formulas, which is within the functional's error, so it is taken as level with them, which narrows the chemical potentials' range or fixes them.", "At a charge of 0 the defect can capture a hole from the valence-band top, which frees 3.46 eV. The atoms then move, by 2.0 amu^½ Å in mass-weighted distance, and give 0.45 eV to phonons, so the emission peaks at 3.01 eV. Of that relaxation, 0.21 eV is the correction for the cell's size, mostly for the ions' polarisation beyond it. The motion and its forces are only those within the cell. By the forces that set off that motion, the phonons' mean energy is 56 meV. That makes the band 0.37 eV wide at half its height in the cold, and 0.42 eV at 300 K. The classical barrier to capture and the Huang–Rhys factor are too sensitive to the small forces that were left on the initial structure to be given. Any error in HSE06's gap passes into these energies. Stiff modes rule the phonons' mean energy, so a Huang–Rhys factor made from it would be a lower bound. The hole is taken from its band's edge, though by this method it first traps itself in this crystal, by 0.42 eV, which would lower the zero-phonon line by as much. In our tests in GaN, this method's emission peaks were 0.15 to 0.9 eV too low.", "At a charge of −1 the extra electrons spread widely from each of the search's usual starting structures that settled in PBEsol, whose conduction band lies too low. So three distorted starting structures were relaxed again at a k-point where that band lies 0.19 eV higher. None gave a settled structure with those electrons localised in the gap. A DX centre isn't ruled out.", "F₂ and O₂ are taken as no richer than at 1000 K and 1 bar, and all else is at 0 K. With the Fermi level less than 3.56 eV above the valence-band top its energy is below zero, so it would form until it had pushed the Fermi level back. The supercell's shape and volume were held, and the strain around this F reaches its images, so the formation energies may be too high or too low."]}, "run_times": {"this_property": ["Our DFT code, r²SCAN single point, 5 runs: from 17 s (17 atoms, 40 k-points) to 64 s (85 atoms, 1 k-point, spin-polarised) on 4 vCPUs, summing to 3.4 min.", "Our DFT code, HSE06 single point with band energies (17 atoms, 49 k-points, bands at 4 k-points): 2.2 min on 16 vCPUs (AMD EPYC).", "Our DFT code, r²SCAN single point with band energies, 2 runs (17 atoms, 81 k-points): 24 s (bands at 4 k-points) and 32 s (bands at 15 k-points) on 4 vCPUs.", "Our DFT code, r²SCAN DFPT Γ-point phonons, permittivity and Born charges with their ground state (17 atoms, 60 k-points, further k-points of its own for the field's response): 45 s on 16 vCPUs (AMD EPYC).", "pydefect, finite-size charge corrections, 16 runs: 2 to 5 s each on 4 vCPUs (AMD EPYC), summing to 44 s.", "Its runs, timed or not, include those on the perfect crystal, and any on an element, but not those behind its hull of competing phases."]}}